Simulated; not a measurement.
{"formula": "C13H12N4O4", "space_group": "P2_1", "property": "band gap", "method": {"name": "HSE06, without phonons or spin–orbit coupling, but for the values that name the coupling", "program": "dft", "known_error": ""}, "notes": ["Coordinates of k are in the reciprocal axes of the conventional cell."], "structure": {"cell": {"a": 8.197, "b": 8.477, "c": 8.799, "beta": 94.52}, "sites": [["C", "2a", 0.0067, 0, 0.3987], ["C", "2a", 0.0201, 0.6168, 0.7112], ["C", "2a", 0.1123, 0.4665, 0.5015], ["C", "2a", 0.1476, 0.257, 0.863], ["C", "2a", 0.1662, 0.7017, 0.7194], ["C", "2a", 0.1743, 0.1259, 0.7715], ["C", "2a", 0.2575, 0.5524, 0.5072], ["C", "2a", 0.2699, 0.3679, 0.8905], ["C", "2a", 0.2823, 0.671, 0.6167], ["C", "2a", 0.3458, 0.3934, 0.2809], ["C", "2a", 0.389, 0.5213, 0.399], ["C", "2a", 0.415, 0.3445, 0.8249], ["C", "2a", 0.4377, 0.2048, 0.7364], ["H", "2a", 0.0723, 0.1401, 0.21], ["H", "2a", 0.0767, 0.0413, 0.7472], ["H", "2a", 0.09, 0.3726, 0.4191], ["H", "2a", 0.1205, 0.9342, 0.4076], ["H", "2a", 0.1898, 0.791, 0.8064], ["H", "2a", 0.2325, 0.4226, 0.2132], ["H", "2a", 0.2513, 0.4729, 0.9566], ["H", "2a", 0.3288, 0.7463, 0.2994], ["H", "2a", 0.3297, 0.2795, 0.3359], ["H", "2a", 0.3945, 0.739, 0.6227], ["H", "2a", 0.4438, 0.382, 0.2046], ["H", "2a", 0.5024, 0.4884, 0.4656], ["O", "2a", 0.025, 0.8938, 0.9933], ["O", "2a", 0.1223, 0.6925, 0.1233], ["O", "2a", 0.3459, 0.9643, 0.2336], ["O", "2a", 0.4819, 0.0697, 0.0583], ["N", "2a", 0.0093, 0.7823, 0.0805], ["N", "2a", 0.3138, 0.0995, 0.7126], ["N", "2a", 0.4231, 0.6711, 0.3241], ["N", "2a", 0.4632, 0.9664, 0.1531]], "relaxed_in": "r²SCAN+rVV10", "starting_structure": "a measured one from the Crystallography Open Database"}, "values": {"band_gap_eV": 2.95, "gap_type": "direct", "valence_top_at": "zone-boundary point k = (0.5, 0, 0)", "conduction_bottom_at": "zone-boundary point k = (0.5, 0, 0)", "least_direct_gap_eV": 2.95, "band_gap_with_spin_orbit_eV": 2.95}, "ground_state": {"method": "r²SCAN+rVV10", "program": "dft", "energy_above_hull_meV_per_atom": 408, "band_gap_eV": 2.16, "magnetic_order": "none"}, "notes_on_the_results": {"notes": ["Spin–orbit coupling doesn't change the gap in r²SCAN on this structure, and so is taken not to change HSE06's."]}, "run_times": {"this_property": ["HSE06 single point with band energies (66 atoms, 3×3×3 k-mesh, bands at 7 k-points): 76 s on 32 vCPUs (Intel Xeon).", "r²SCAN single point, 2 runs (66 atoms): 16 s (3×3×3 k-mesh) and 37 s (72 k-points) on 16 vCPUs (Intel Xeon).", "r²SCAN single point with band energies, 3 runs (66 atoms, 3×3×3 k-mesh): from 41 s (bands at 18 k-points) to 92 s (bands at 68 k-points) on 16 vCPUs (Intel Xeon), summing to 3.1 min.", "r²SCAN+SOC single point with band energies (66 atoms, 3×3×3 k-mesh, with a search for the band edges over many further k-points): 3.2 min on 16 vCPUs (Intel Xeon).", "Together these used 2.6 vCPU-hours.", "Of these, the runs added for a study of the band edges with spin–orbit coupling (methods run: r²SCAN, r²SCAN+SOC) used 1.9 vCPU-hours.", "A calculation may also rest on runs that weren't added for it."]}}